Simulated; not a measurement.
{"formula": "PtSnSe4", "space_group": "C2/m", "property": "Seebeck coefficient against doping and temperature", "of": {"carriers": "electrons"}, "method": {"name": "Boltzmann equation at a constant relaxation time, on r²SCAN's bands with spin–orbit coupling and without rVV10", "program": "The DFT code and BoltzTraP2 26.3.1", "known_error": "In our tests on 18 doped crystals with gaps under 1 eV in r²SCAN, it missed 76 measured coefficients by 24 μV/K in the median, and nine in ten by under 100."}, "notes": ["BoltzTraP2 interpolated the bands from 611 k-points that symmetry leaves distinct, and misses further points near the edges by about 2 meV.", "Each mass is that of one parabolic band with as many electrons and the same conductivity or Seebeck coefficient. Those are of the electrons alone, and count the undoped crystal's own among them.", "The values without an axis are for grains of all orientations side by side. In so low a symmetry the axes are the conductivity's principal ones, which are found anew at each doping and temperature.", "While one sign of carrier conducts, the coefficient depends on how the relaxation time changes with energy, and not on its length. The second set of values has scattering in proportion to the density of states, which in doped crystals missed measurements by more, nearly always falling short, and sometimes had the wrong sign.", "Doping only moves the Fermi level in the static crystal's bands, which is crude at 10²¹ per cm³. Phonon drag and polarons are left out, and whether the crystal can be so doped or so heated isn't calculated."], "caution": "Some of these results are doubtful; see the notes after them.", "structure": {"cell": {"a": 11.817, "b": 3.775, "c": 6.51, "beta": 100.85}, "sites": [["Pt", "2a", 0, 0, 0], ["Sn", "2d", 0, 0.5, 0.5], ["Se", "4i", 0.129, 0, 0.3553], ["Se", "4i", 0.3808, 0, 0.1054]], "relaxed_in": "r²SCAN+rVV10", "starting_structure": "a calculated one from the Open Quantum Materials Database"}, "values": {"net_doping_per_cm3": [1e+18, 1e+19, 1e+20, 1e+21], "seebeck_coefficient_microvolt_per_K": {"300 K": [-592, -395, -211, -86], "600 K": [-692, -508, -314, -142], "900 K": [-92, -499, -364, -176]}, "seebeck_coefficient_with_scattering_by_density_of_states_microvolt_per_K": {"300 K": [-509, -313, -135, -17], "600 K": [-513, -419, -228, -69], "900 K": [358, -139, -285, -114]}, "seebeck_coefficient_by_axis_microvolt_per_K": {"best conducting": {"300 K": [-596, -399, -216, -95], "600 K": [-711, -518, -324, -150], "900 K": [153, -541, -371, -182]}, "second": {"300 K": [-576, -379, -194, -71], "600 K": [-657, -485, -292, -123], "900 K": [-345, -428, -342, -157]}, "third": {"300 K": [-616, -418, -231, -85], "600 K": [-696, -519, -323, -143], "900 K": [-105, -487, -372, -182]}}, "conductivity_over_relaxation_time_1e18_per_ohm_m_s": {"300 K": [0.049, 0.49, 4.7, 37], "600 K": [0.038, 0.38, 3.7, 31], "900 K": [0.14, 0.32, 2.9, 25]}, "conductivity_over_relaxation_time_by_axis_1e18_per_ohm_m_s": {"best conducting": {"300 K": [0.074, 0.74, 7.1, 60], "600 K": [0.061, 0.6, 5.9, 52], "900 K": [0.17, 0.51, 4.8, 43]}, "second": {"300 K": [0.051, 0.51, 4.7, 29], "600 K": [0.034, 0.33, 3.2, 24], "900 K": [0.16, 0.26, 2.3, 19]}, "third": {"300 K": [0.023, 0.23, 2.4, 21], "600 K": [0.021, 0.2, 2.0, 17], "900 K": [0.081, 0.18, 1.6, 14]}}, "undoped_seebeck_coefficient_microvolt_per_K": {"600 K": 64, "900 K": 48}, "undoped_seebeck_coefficient_with_scattering_by_density_of_states_microvolt_per_K": {"600 K": 560, "900 K": 380}, "undoped_seebeck_coefficient_by_axis_microvolt_per_K": {"best conducting": {"600 K": 362, "900 K": 253}, "second": {"600 K": -393, "900 K": -216}, "third": {"600 K": 21, "900 K": 34}}, "undoped_conductivity_over_relaxation_time_1e18_per_ohm_m_s": {"600 K": 0.0072, "900 K": 0.14}, "undoped_conductivity_over_relaxation_time_by_axis_1e18_per_ohm_m_s": {"best conducting": {"600 K": 0.011, "900 K": 0.19}, "second": {"600 K": 0.0067, "900 K": 0.15}, "third": {"600 K": 0.004, "900 K": 0.082}}, "undoped_carriers_of_each_sign_per_cm3": {"600 K": 7.6e+16, "900 K": 1.8e+18}, "fermi_level_above_the_conduction_band_bottom_eV": {"300 K": [-0.11, -0.05, 0.02, 0.13], "600 K": [-0.29, -0.17, -0.05, 0.1], "900 K": [-0.43, -0.32, -0.14, 0.06]}, "conductivity_mass_in_electron_masses": {"300 K": [0.57, 0.57, 0.6, 0.77], "600 K": [0.74, 0.74, 0.76, 0.91], "900 K": [0.95, 0.96, 0.97, 1.1]}, "seebeck_mass_in_electron_masses": {"300 K": [2.1, 2.2, 2.3, 3.0], "600 K": [2.6, 2.6, 2.6, 2.8], "900 K": [2.6, 2.6, 2.6, 2.6]}, "highest_power_factor_over_relaxation_time_1e10_W_per_m_K2_s": {"300 K": 28, "600 K": 63, "900 K": 79}, "doping_at_that_power_factor_per_cm3": {"300 K": 8e+20, "600 K": 8e+20, "900 K": 9e+20}, "seebeck_coefficient_at_that_power_factor_microvolt_per_K": {"300 K": -95, "600 K": -160, "900 K": -182}, "with_a_coefficient_of_at_least_100_microvolt_per_K": {"highest_power_factor_over_relaxation_time_1e10_W_per_m_K2_s": {"300 K": 28}, "doping_at_that_power_factor_per_cm3": {"300 K": 7e+20}, "seebeck_coefficient_at_that_power_factor_microvolt_per_K": {"300 K": -101}}, "gap_of_these_bands_eV": 0.74}, "ground_state": {"method": "r²SCAN+rVV10", "program": "dft", "energy_above_hull_meV_per_atom": 7, "magnetic_order": "none"}, "notes_on_the_results": {"notes": ["The undoped crystal's own electrons and holes change the coefficient by 10 μV/K or more up to 10¹⁸ per cm³ at 600 K and up to 10¹⁹ at 900 K, and the second set's often at heavier doping and lower temperature too. Those values hang on the gap, and on giving electrons and holes the same relaxation time. r²SCAN usually makes a gap too narrow. HSE06 gives these bands a gap of 0.99 eV.", "The bands have a gap of 0.74 eV, against a gap of 0.77 eV without spin–orbit coupling.", "Within 0.3 eV of their bottom, the conduction bands have minima at a point near k = (0.66, 0.23, 0.17) (4 valleys), at the zone-boundary point k = (0.5, 0.5, −0.5) (2 valleys, 0.03 eV higher), at a point near k = (0.39, 0.24, −0.27) (4 valleys, 0.12 eV higher) and at a point near k = (0.8, 0, −0.4) (2 valleys, 0.26 eV higher). Here k is in the reciprocal axes of the conventional cell. Valleys with a barrier of under 15 meV between them count as one.", "The undoped values hang on the gap, and the coefficient above all on the assumption that electrons and holes have the same relaxation time. At 600 K they hold only for a perfect crystal, since a real one's defects can outnumber so few carriers. At 300 K the gap is too wide for the sums to give them.", "The highest power factor is sought among the dopings of 10¹⁷ to 10²¹ per cm³ that give the coefficient the carriers' own sign, and leave the Fermi level within 0.5 eV of the gap. At 300 K its coefficient is under 100 μV/K in size, so the carriers' own conduction of heat would leave a poor thermoelectric.", "The remaining notes are on the crystal's structure and ground state.", "The crystal's relaxation began in space group P-1 with 6 atoms in the primitive cell, and ended within 0.03 Å of the higher symmetry of space group C2/m.", "The crystal lies 7 meV per atom above another structure of this formula, one from our own calculations in space group P-1.", "At its size, the gap in r²SCAN+rVV10 is typically 20 to 40% too narrow, by our tests, and can be under half the real one."]}, "run_times": {"this_property": ["r²SCAN single point, 2 runs (6 atoms): 6 s (72 k-points) and 12 s (288 k-points) on 4 vCPUs (AMD EPYC).", "r²SCAN single point with band energies (6 atoms, 160 k-points, bands at 238 k-points): 9 s on 16 vCPUs (AMD EPYC).", "r²SCAN single point with band energies, 2 runs (6 atoms, 160 k-points): 9 s (bands at 30 k-points) and 12 s (bands at 48 k-points) on 4 vCPUs (AMD EPYC).", "r²SCAN+SOC single point with band energies, 3 runs (6 atoms, 128 k-points): from 13 s (bands at 82 k-points) to 30 s (bands at 305 k-points) on 16 vCPUs (AMD EPYC), summing to 71 s.", "BoltzTraP2, band interpolation and Boltzmann transport (6 atoms, 7 bands, 611 irreducible k-points): 8 s on 4 vCPUs (AMD EPYC).", "BoltzTraP2, band interpolation and search for valleys (6 atoms, 7 bands, 611 irreducible k-points): 5 s on 4 vCPUs (AMD EPYC).", "Together these used 25 vCPU-minutes."]}}